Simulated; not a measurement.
{"formula": "MoS2", "space_group": "P6_3/mmc", "property": "point defect", "of": {"defect": "Pt on Mo's site"}, "method": {"name": "r²SCAN+rVV10 supercell at one k-point, searched from several starting structures in PBEsol, corrected for its size, and set against HSE06's band edges, with the energies of the states that are stable or nearly so from a larger supercell of 114 atoms", "program": "VASP 6.6.1, with our DFT code for the band edges and the permittivity, and pydefect 0.10.1 for the correction", "known_error": "Twenty-nine levels of Ti to Cu, nearly all in tetrahedral semiconductors, were 0.2 eV from measured ones on average, but both in gaps of over 3.5 eV were 0.8 too high; formation energies were 0.5 eV off for Schottky and Frenkel pairs, nearly all in halides, and a like calculation of neutral oxygen vacancies was 0.8 eV off; those tests had no larger supercell and no 4d or 5d guest."}, "notes": ["Charges from +2 to −2 were calculated, in a supercell of 54 atoms whose images lie 9.5 Å apart. There, at one mean-value k-point, away from Γ, VASP relaxed 21 defect structures with PBEsol, and then, with r²SCAN+rVV10, the best at each charge that the defect held. A relaxation stops, often at its first step in the second functional, once it is predicted to gain under 4 meV more in the first or 8 meV in the second, and that gain is counted. One that runs out of steps may have up to 50 meV left. The size correction (after Kumagai and Oba) uses a static permittivity of 5.8 to 14.8 by axis.", "Spin–orbit coupling is left out, though it is strong in the 5d shell of Pt, so any level or spin that involves that shell is less sure."], "caution": "Some of these results are doubtful; see the notes after them.", "values": {"host_band_gap_eV": 1.47, "stable_charges": [1, 0, -1, -2], "transition_levels": [{"charges": "+1/0", "above_valence_band_eV": 0.14, "below_conduction_band_eV": 1.33}, {"charges": "0/-1", "above_valence_band_eV": 0.72, "below_conduction_band_eV": 0.76}, {"charges": "-1/-2", "above_valence_band_eV": 1.34, "below_conduction_band_eV": 0.13}], "formation_energy_with_fermi_level_at_valence_band_top_eV": {"+2": 3.65, "+1": 3.24, "0": 3.38, "-1": 4.1, "-2": 5.44}, "formation_energy_with_fermi_level_in_mid_gap_eV": 3.36, "growth_for_these_energies": {"favours_the_defect": "most", "chemical_potentials_from_elements_at_0_K_eV": {"Pt": -0.74, "Mo": -2.38}, "in_equilibrium_with": ["solid PtS₂ from the Materials Project"]}, "unpaired_electrons": {"+1": 1, "0": null, "-1": 1, "-2": 0}, "capture_of_a_carrier": {"charge_before": 0, "captures": "electron", "zero_phonon_line_eV": 0.75, "relaxation_energy_eV": 0.15, "mean_phonon_energy_meV": 24, "huang_rhys_factor": 6.1, "classical_barrier_to_nonradiative_capture_eV": 0.62, "emission_peak_if_radiative_eV": 0.61, "emission_width_at_300_K_eV": 0.21}}, "structure": {"cell": {"a": 3.173, "c": 12.435}, "sites": [["Mo", "2c", "1/3", "2/3", 0.25], ["S", "4f", "1/3", "2/3", 0.6249]], "relaxed_in": "r²SCAN+rVV10", "starting_structure": "a measured one from the Crystallography Open Database"}, "ground_state": {"method": "r²SCAN+rVV10", "program": "our DFT code", "energy_above_hull_meV_per_atom": 0, "magnetic_order": "none"}, "notes_on_the_results": {"notes": ["Aligned by the mean electrostatic potential, HSE06's valence-band top lies 0.28 eV below r²SCAN+rVV10's, and its conduction-band bottom 0.18 eV above r²SCAN+rVV10's, whose gap is 1.02 eV with the supercell's settings. Unless it is said below, a deep level stays put while those edges move, so its depth changes by that edge's shift.", "With r²SCAN+rVV10, VASP also relaxed the states that are stable or nearly so in a larger supercell, of 114 atoms whose images lie 13.8 Å apart, and corrected them likewise. That changed their energies by +0.18 eV at +1, +0.18 eV at +1 with the hole trapped, +0.19 eV at 0, +0.07 eV at −1 and +0.09 eV at −2. The results include those changes, while the structures, the relaxation that follows a capture and any other state's energy are the first cell's. Counting from the valence-band top, the first cell alone gave (+1/0) at 0.14 eV; (0/−1) at 0.84 eV; (−1/−2) at 1.32 eV. A still larger cell might move (0/−1) and the formation energy by up to as much again, either way.", "At a charge of 0, it has 5 S at 2.32 to 2.49 Å and 1 Mo at 2.76 Å, where Mo had 6 S at 2.40 Å (of which 1 S is now 3.23 Å away), and lies 0.6 Å off the site. At a charge of −1, with one unpaired electron and 55% of the atoms' spin on two Mo, it has 5 S at 2.31 to 2.49 Å and 2 Mo at 2.76 Å, where Mo had 6 S at 2.40 Å (of which 1 S is now 3.25 Å away), and lies 0.6 Å off the site. At a charge of +1, with one unpaired electron and 65% of the atoms' spin on two Mo, it has 5 S at 2.31 to 2.47 Å and 1 Mo at 2.82 Å, where Mo had 6 S at 2.40 Å (of which 1 S is now 3.23 Å away), and lies 0.5 Å off the site. At a charge of −2, it has 5 S at 2.31 to 2.49 Å and 2 Mo at 2.75 Å, where Mo had 6 S at 2.40 Å (of which 1 S is now 3.25 Å away), and lies 0.6 Å off the site.", "At a charge of +2 it or the atoms near it can rearrange, but the best such structure that was found misses being stable by 0.41 eV where it comes nearest: it has 6 S at 2.36 to 2.49 Å, where Mo had 6 S at 2.40 Å.", "At a charge of 0 the defect can capture an electron from the conduction-band bottom, which frees 0.75 eV. The atoms then move, by 2.8 amu^½ Å in mass-weighted distance, and give 0.15 eV to phonons, so the emission peaks at 0.61 eV. By the forces that set off that motion, the phonons' mean energy is 24 meV, and so the Huang–Rhys factor is 6.1. That makes the band 0.14 eV wide at half its height in the cold, and 0.21 eV at 300 K. The two states' parabolas cross 0.62 eV up, which is the classical barrier to capture without light. Any error in HSE06's gap passes into these energies. Stiff modes rule the phonons' mean energy, so the Huang–Rhys factor is a lower bound. This isn't the light of a transition within Pt's own d or f shells, which wasn't calculated. In our tests in GaN, this method's emission peaks were 0.15 to 0.9 eV too low.", "Where Pt has a partly filled d or f shell, its levels are less sure, since r²SCAN misplaces such a shell. The spin isn't settled, since in the first supercell, with two unpaired electrons the charge of 0 lies only about 0.10 eV higher than with none. That near the conduction-band bottom, and at so high a charge, (−1/−2) may not lie in the gap at all, given the error of the correction for the cell's size.", "The level (+1/0) lies inside r²SCAN's own valence band, and would leave the gap if it moved with that edge to HSE06's. The level (−1/−2) lies inside r²SCAN's own conduction band, and would leave the gap if it moved with that edge to HSE06's. Each charge's spin was chosen at a k-point that splits degenerate levels, and in PBEsol unless another came close there, so a higher one may be the true one. An electron that might trap itself beside it wasn't sought. Only the nearest neighbours are listed, so longer bonds may be left out.", "The functionals r²SCAN+rVV10 and HSE06 agree that this defect can turn positive (a donor level) or negative (an acceptor level), and that it is stable at a charge of +1, 0, −1 and −2. A level counts here however deep it is, and needn't dope the crystal. Of the levels that can be compared, (+1/0) differs most: r²SCAN+rVV10 and HSE06 put it 10% and 1% of the way up their gaps, and differ by 9% of the gap. These results aren't independent: the hybrid starts from r²SCAN+rVV10's structures and spins and tries no other charge, and r²SCAN+rVV10 takes HSE06's band edges. The defect wasn't calculated in DD-RSH-CAM.", "Across a series of dopants on Mo's site in this crystal, r²SCAN+rVV10, HSE06 and DD-RSH-CAM agree on the trend of the levels that all three give as values. Among 20 dopants, 224 pairs of those levels have the same charges and lie at least 5% of the gap apart in some functional, and all three put 224 of these pairs in the same order. That leaves out any level that one of them doesn't settle, on which they may agree less. On whether a dopant can turn positive, negative, both or neither anywhere in the gap, they agree for 19 of the 20 whose stable charges all three give.", "The remaining notes are on the crystal's structure and ground state.", "At its size, the gap in r²SCAN+rVV10 is typically 20 to 40% too narrow, by our tests, and can be under half the real one."]}, "run_times": {"this_property": ["Our DFT code, r²SCAN single point, 2 runs (6 atoms): 4 s (98 k-points) and 9 s (432 k-points) on 4 vCPUs (Intel Xeon).", "Our DFT code, r²SCAN single point with band energies, 4 runs (6 atoms): from 7 s (98 k-points, bands at 8 k-points) to 11 s (98 k-points, bands at 79 k-points) on 4 vCPUs (Intel Xeon), summing to 34 s.", "Our DFT code, HSE06 single point with band energies (6 atoms, 243 k-points, bands at 4 k-points): 47 s on 16 vCPUs (Intel Xeon).", "Our DFT code, r²SCAN DFPT Γ-point phonons, permittivity and Born charges with their ground state (6 atoms, 243 k-points, further k-points of its own for the field's response): 12 s on 16 vCPUs (Intel Xeon).", "pydefect, finite-size charge corrections, 35 runs: 2 to 5 s each on 4 vCPUs, summing to 83 s.", "Its runs, timed or not, include those on the perfect crystal, and any on an element, but not those behind its hull of competing phases."]}}